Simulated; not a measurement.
{"formula": "Cs2HfF6", "space_group": "P-3m1", "property": "the optical frequencies, with the atoms that move in each", "method": {"name": "lattice dynamics at Γ, starting from the crystal as relaxed in PBE", "program": "our DFT code", "run_in": "PBE", "as_run": ["Our DFT code calculated the vibrations at Γ by perturbation theory in PBE, for the relaxed crystal."], "in_general": "The harmonic frequencies at the zone centre of the primitive cell are calculated in the ground state's own method and magnetic order, for a metal or an insulator. They leave out the longitudinal shift, anharmonicity and the rest of the zone, so they can't show that a crystal is stable. Against 15 or more crystals' measurements, r²SCAN's and HSE06's highest frequency was typically 2 or 3% off, more if soft. Our DFT code gives the force constants, or VASP the forces on displaced atoms, from which our own scripts take them. The scripts impose the crystal's symmetry and the acoustic sum rule, and find the modes."}, "notes": ["Our DFT code calculated the vibrations at Γ by perturbation theory in PBE, for the relaxed crystal."], "values": {"lowest_optical_vibration_at_Γ_in_cm⁻¹": 44, "highest_vibration_at_Γ_without_the_longitudinal_shift_in_cm⁻¹": 555}, "structure": {"cell": {"a": 6.501, "c": 5.178}, "sites": [["Cs", "2d", "1/3", "2/3", 0.3089], ["Hf", "1a", 0, 0, 0], ["F", "6i", 0.1496, 0.8504, 0.7834]], "relaxed_in": "PBE", "starting_structure": "a measured one from the Crystallography Open Database"}, "notes_on_the_results": {"notes": ["Optical vibrations at Γ in cm⁻¹, each with the element that has the largest share of its kinetic energy: 44 (100% Cs), 44 (52% Cs), 45 (100% F), 57 (×2, 74% F), 60 (×2, 52% Cs), 60 (×2, 74% Cs), 127 (×2, 100% F), 139 (100% F), 165 (73% F), 193 (×2, 72% F), 226 (×2, 100% F), 237 (100% F), 441 (86% F), 445 (×2, 84% F), 451 (×2, 100% F), 555 (100% F). In a polar crystal these are the transverse frequencies.", "Each element's frequency in cm⁻¹, if one of its atoms moved in every primitive cell, all in step, with the other atoms held, as a root mean square over sites and directions: Cs 49, Hf 203 and F 289. The root mean square of all the frequencies at Γ, with the three acoustic ones as zero, is 247 cm⁻¹."]}, "run_times": {"this_calculation": ["Our DFT code, PBE DFPT Γ-point phonons with their ground state (9 atoms, 60 k-points): 27 s on 4 vCPUs (AMD EPYC)."]}}